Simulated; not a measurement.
{"formula": "NaSn2(PO4)3", "space_group": "R-3", "property": "Seebeck coefficient against doping and temperature", "of": {"carriers": "holes"}, "method": {"name": "Boltzmann equation at a constant relaxation time, on HSE06's bands with spin–orbit coupling, as our own script fitted them to its levels and r²SCAN's", "program": "The DFT code and BoltzTraP2 26.3.1", "known_error": "In our only tests with gaps over 1 eV in r²SCAN, on three oxides and TiCoSb, whose gaps reach 2.2 eV, it fell short of all 14 measured coefficients, typically by a third."}, "notes": ["BoltzTraP2 interpolated the bands from 62 k-points that symmetry leaves distinct, and misses further points near the edges by about 3 meV.", "Each mass is that of one parabolic band with as many holes and the same conductivity or Seebeck coefficient.", "The values without an axis are for grains of all orientations side by side.", "While one sign of carrier conducts, the coefficient depends on how the relaxation time changes with energy, and not on its length. The second set of values has scattering in proportion to the density of states, which in doped crystals missed measurements by more, nearly always falling short, and sometimes had the wrong sign.", "Doping only moves the Fermi level in the static crystal's bands, which is crude at 10²¹ per cm³. Phonon drag and polarons are left out, and whether the crystal can be so doped or so heated isn't calculated.", "The remaining notes are on the crystal's structure and ground state.", "The gap in r²SCAN is typically 20 to 30% too narrow, by our tests."], "caution": "Some of these results are doubtful; see the notes after them.", "values": {"net_doping_per_cm3": [1e+18, 1e+19, 1e+20, 1e+21], "seebeck_coefficient_microvolt_per_K": {"300 K": [740, 541, 342, 140], "600 K": [806, 608, 409, 213], "900 K": [852, 654, 456, 260]}, "seebeck_coefficient_with_scattering_by_density_of_states_microvolt_per_K": {"300 K": [728, 529, 330, 129], "600 K": [792, 593, 395, 198], "900 K": [838, 640, 441, 245]}, "seebeck_coefficient_by_axis_microvolt_per_K": {"a": {"300 K": [734, 535, 336, 133], "600 K": [799, 601, 403, 206], "900 K": [849, 651, 453, 257]}, "c": {"300 K": [749, 550, 351, 150], "600 K": [814, 616, 418, 222], "900 K": [856, 658, 459, 262]}}, "conductivity_over_relaxation_time_1e18_per_ohm_m_s": {"300 K": [0.0024, 0.024, 0.24, 2.0], "600 K": [0.0013, 0.013, 0.13, 1.1], "900 K": [0.00089, 0.0089, 0.089, 0.83]}, "conductivity_over_relaxation_time_by_axis_1e18_per_ohm_m_s": {"a": {"300 K": [0.0022, 0.022, 0.21, 1.7], "600 K": [0.0011, 0.011, 0.11, 0.94], "900 K": [0.00073, 0.0073, 0.073, 0.68]}, "c": {"300 K": [0.003, 0.03, 0.3, 2.5], "600 K": [0.0017, 0.017, 0.17, 1.5], "900 K": [0.0012, 0.012, 0.12, 1.1]}}, "fermi_level_below_the_valence_band_top_eV": {"300 K": [-0.19, -0.13, -0.07, 0.0], "600 K": [-0.42, -0.3, -0.18, -0.05], "900 K": [-0.66, -0.48, -0.31, -0.12]}, "conductivity_mass_in_electron_masses": {"300 K": [12, 12, 12, 14], "600 K": [22, 22, 22, 25], "900 K": [32, 32, 32, 34]}, "seebeck_mass_in_electron_masses": {"300 K": [6.7, 6.7, 6.6, 5.6], "600 K": [5.6, 5.6, 5.6, 5.4], "900 K": [5.4, 5.4, 5.4, 5.3]}, "highest_power_factor_over_relaxation_time_1e10_W_per_m_K2_s": {"300 K": 4.5, "600 K": 5.2, "900 K": 5.6}, "doping_at_that_power_factor_per_cm3": {"300 K": 5e+20, "600 K": 1e+21, "900 K": 1e+21}, "seebeck_coefficient_at_that_power_factor_microvolt_per_K": {"300 K": 198, "600 K": 213, "900 K": 260}, "gap_of_these_bands_eV": 5.77}, "structure": {"cell": {"a": 8.577, "c": 22.447}, "sites": [["Na", "3a", 0, 0, 0], ["Na", "3b", 0, 0, 0.5], ["Sn", "6c", 0, 0, 0.1451], ["Sn", "6c", 0, 0, 0.3531], ["P", "18f", 0.0011, 0.2928, 0.7498], ["O", "18f", 0.0037, 0.8032, 0.1925], ["O", "18f", 0.0131, 0.1872, 0.0862], ["O", "18f", 0.0488, 0.2179, 0.6953], ["O", "18f", 0.0569, 0.2049, 0.4113]], "relaxed_in": "r²SCAN", "starting_structure": "a calculated one from the Materials Project"}, "ground_state": {"method": "r²SCAN", "program": "dft", "energy_above_hull_meV_per_atom": 0, "magnetic_order": "none"}, "notes_on_the_results": {"notes": ["The holes are so heavy that they may hop rather than move in bands, which the calculation assumes.", "The bands are r²SCAN's, corrected by a fit to HSE06's own levels at 34 k-points. Near the edges the fit misses a point that is left out of it by about 3 meV, on average.", "The bands have a gap of 5.77 eV, against a gap of 4.59 eV in r²SCAN with spin–orbit coupling.", "Within 0.3 eV of their top, the valence bands have maxima at a point near k = (0.42, −0.17, 1.33) (one valley) and at the zone-boundary point k = (0, 0, 1.5) (one valley, 0.07 eV lower). Here k is in the reciprocal axes of the conventional cell. Valleys with a barrier of under 15 meV between them count as one.", "The highest power factor is sought among the dopings of 10¹⁷ to 10²¹ per cm³ that give the coefficient the carriers' own sign, and leave the Fermi level within 0.5 eV of the gap. At 600 and 900 K it is still rising at one of those limits."]}, "run_times": {"this_property": ["r²SCAN+SOC single point with band energies, 5 runs (36 atoms, 25 k-points): from 16 s (bands at 17 k-points) to 67 s (bands at 18 k-points) on 16 vCPUs, summing to 3.8 min.", "Gaussian-process model of a hybrid's correction to the bands, 3 runs: 1 s each on 4 vCPUs (AMD EPYC), summing to 3 s.", "HSE06+SOC single point with band energies, 5 runs (36 atoms, 2×2×2 k-mesh, bands at 6 k-points, light settings): 3.0 to 3.4 min each on 32 vCPUs (Intel Xeon), summing to 16 min.", "BoltzTraP2, band interpolation and Boltzmann transport (36 atoms, 20 bands, 62 irreducible k-points): 3 s on 4 vCPUs (AMD EPYC).", "BoltzTraP2, band interpolation and search for valleys (36 atoms, 20 bands, 62 irreducible k-points): 1 s on 4 vCPUs (AMD EPYC).", "Together these used 9.5 vCPU-hours."]}}